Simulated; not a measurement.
{"series": "Core levels after adsorption of the methylchlorosilanes on bare MgO(100)", "what_changes": "the number of Cl", "about": "These values are gathered from the members' own records, and the series may have further members that aren't given here. A pair of members is compared in the methods that have both. The methods disagree on it if two put it in opposite orders, each by more than any stated margin, and it's otherwise too close to tell if one is within that margin. Signs are counted likewise. A percentage is null where the mean size is within the margin. Agreement between methods doesn't show that they're right.", "quantities": [{"quantity": "Si 2p3/2 binding energy from the clean face's vacuum level, in eV", "methods_and_checks": ["Plane-wave PAW DFT in VASP 6.6.1, as the difference of total energies with and without a core hole, corrected on a surface for the hole's periodic images. Each functional takes the same structure, which r²SCAN+rVV10 in our DFT code relaxed, mostly from a learned potential's proposal. Each element's binding energies are tied to one measured line, so the functionals' agreement on their size shows little, and it's their changes between members that test them. The runs have a frozen core, and on our test molecules r²SCAN's 2p shifts of Al, Si, P and S were on average 6 to 7% larger than all-electron PySCF's, by up to 0.6 eV, and some metals' were off by as large a share or more. A small shift whose initial- and final-state parts nearly cancel can be off by a larger one. A member with unlike atoms of an element gives the sort that its note names. Unless the quantity names an element, that atom can be of another element from one member to the next, as the one that binds comes first. Outside metals each face has its own zero, its vacuum level, so a change of binding energy between faces includes that of their potentials, and spectra wouldn't show it as it stands. Members can differ in their site and coverage, and their own records have the known errors."], "members": [{"member": "SiMe3Cl", "note": "2p3/2 of Si in SiMe3Cl, bonded to 3 C and Cl; its sort is unchecked against measurements", "r²SCAN": 106.46, "HSE06": 106.5, "PBEsol": 106.38}, {"member": "SiCl4", "note": "2p3/2 of Si in SiCl4, bonded to 4 Cl, and to O of the surface; its sort is unchecked against measurements", "r²SCAN": 107.97, "HSE06": 108.05, "PBEsol": 107.73}], "agreement": {"margin": 0.1, "all methods": {"on_each_member's_sign": {"agree": 2, "disagree": 0}, "on_each_pair's_order": {"agree": 1, "disagree": 0}}, "HSE06 against r²SCAN": {"on_each_member's_sign": {"agree": 2, "disagree": 0}, "on_each_pair's_order": {"agree": 1, "disagree": 0}, "mean_difference": 0.06, "mean_absolute_difference_as_percent_of_the_mean_size": 0.1, "mean_absolute_difference_in_changes_between_members_as_percent_of_their_mean_size": 2.6}, "PBEsol against r²SCAN": {"on_each_member's_sign": {"agree": 2, "disagree": 0}, "on_each_pair's_order": {"agree": 1, "disagree": 0}, "mean_difference": -0.16, "mean_absolute_difference_as_percent_of_the_mean_size": 0.1, "mean_absolute_difference_in_changes_between_members_as_percent_of_their_mean_size": 10.6}}}, {"quantity": "shift of the named atom's line from the free molecule's, in eV", "methods_and_checks": ["Plane-wave PAW DFT in VASP 6.6.1, as the difference of total energies with and without a core hole, corrected on a surface for the hole's periodic images. Each functional takes the same structure, which r²SCAN+rVV10 in our DFT code relaxed, mostly from a learned potential's proposal. Each element's binding energies are tied to one measured line, so the functionals' agreement on their size shows little, and it's their changes between members that test them. The runs have a frozen core, and on our test molecules r²SCAN's 2p shifts of Al, Si, P and S were on average 6 to 7% larger than all-electron PySCF's, by up to 0.6 eV, and some metals' were off by as large a share or more. A small shift whose initial- and final-state parts nearly cancel can be off by a larger one. A member with unlike atoms of an element gives the sort that its note names. Unless the quantity names an element, that atom can be of another element from one member to the next, as the one that binds comes first. Outside metals each face has its own zero, its vacuum level, so a change of binding energy between faces includes that of their potentials, and spectra wouldn't show it as it stands. Members can differ in their site and coverage, and their own records have the known errors."], "members": [{"member": "SiMe3Cl", "note": "2p3/2 of Si in SiMe3Cl, bonded to 3 C and Cl; counted from free SiMe3Cl's Si bonded to 3 C and Cl; its sort is unchecked against measurements", "r²SCAN": -0.45, "HSE06": -0.45, "PBEsol": -0.52}, {"member": "SiCl4", "note": "2p3/2 of Si in SiCl4, bonded to 4 Cl, and to O of the surface; counted from free SiCl4's Si bonded to 4 Cl; its sort is unchecked against measurements", "r²SCAN": -2.23, "HSE06": -2.23, "PBEsol": -2.26}], "agreement": {"margin": 0.1, "all methods": {"on_each_member's_sign": {"agree": 2, "disagree": 0}, "on_each_pair's_order": {"agree": 1, "disagree": 0}}, "HSE06 against r²SCAN": {"on_each_member's_sign": {"agree": 2, "disagree": 0}, "on_each_pair's_order": {"agree": 1, "disagree": 0}, "mean_difference": 0.0, "mean_absolute_difference_as_percent_of_the_mean_size": 0.0, "mean_absolute_difference_in_changes_between_members_as_percent_of_their_mean_size": 0.0}, "PBEsol against r²SCAN": {"on_each_member's_sign": {"agree": 2, "disagree": 0}, "on_each_pair's_order": {"agree": 1, "disagree": 0}, "mean_difference": -0.05, "mean_absolute_difference_as_percent_of_the_mean_size": 3.7, "mean_absolute_difference_in_changes_between_members_as_percent_of_their_mean_size": 2.2}}}, {"quantity": "Cl 2p3/2 binding energy from the clean face's vacuum level, in eV", "methods_and_checks": ["Plane-wave PAW DFT in VASP 6.6.1, as the difference of total energies with and without a core hole, corrected on a surface for the hole's periodic images. Each functional takes the same structure, which r²SCAN+rVV10 in our DFT code relaxed, mostly from a learned potential's proposal. Each element's binding energies are tied to one measured line, so the functionals' agreement on their size shows little, and it's their changes between members that test them. The runs have a frozen core, and on our test molecules r²SCAN's 2p shifts of Al, Si, P and S were on average 6 to 7% larger than all-electron PySCF's, by up to 0.6 eV, and some metals' were off by as large a share or more. A small shift whose initial- and final-state parts nearly cancel can be off by a larger one. A member with unlike atoms of an element gives the sort that its note names. Unless the quantity names an element, that atom can be of another element from one member to the next, as the one that binds comes first. Outside metals each face has its own zero, its vacuum level, so a change of binding energy between faces includes that of their potentials, and spectra wouldn't show it as it stands. Members can differ in their site and coverage, and their own records have the known errors."], "members": [{"member": "SiMe3Cl", "note": "2p3/2 of Cl in SiMe3Cl, bonded to Si, and to Mg of the surface; its sort is unchecked against measurements", "r²SCAN": 204.87, "HSE06": 204.83, "PBEsol": 204.81}, {"member": "SiCl4", "note": "2p3/2 of Cl in SiCl4, bonded to Si, and to Mg of the surface; its sort is unchecked against measurements", "r²SCAN": 203.88, "HSE06": 203.83, "PBEsol": 203.89}], "agreement": {"margin": 0.1, "all methods": {"on_each_member's_sign": {"agree": 2, "disagree": 0}, "on_each_pair's_order": {"agree": 1, "disagree": 0}}, "HSE06 against r²SCAN": {"on_each_member's_sign": {"agree": 2, "disagree": 0}, "on_each_pair's_order": {"agree": 1, "disagree": 0}, "mean_difference": -0.045, "mean_absolute_difference_as_percent_of_the_mean_size": 0.0, "mean_absolute_difference_in_changes_between_members_as_percent_of_their_mean_size": 1.0}, "PBEsol against r²SCAN": {"on_each_member's_sign": {"agree": 2, "disagree": 0}, "on_each_pair's_order": {"agree": 1, "disagree": 0}, "mean_difference": -0.025, "mean_absolute_difference_as_percent_of_the_mean_size": 0.0, "mean_absolute_difference_in_changes_between_members_as_percent_of_their_mean_size": 7.1}}}, {"quantity": "shift from the substrate's own line, of a surface atom that the species has changed, in eV", "methods_and_checks": ["Plane-wave PAW DFT in VASP 6.6.1, as the difference of total energies with and without a core hole, corrected on a surface for the hole's periodic images. Each functional takes the same structure, which r²SCAN+rVV10 in our DFT code relaxed, mostly from a learned potential's proposal. Each element's binding energies are tied to one measured line, so the functionals' agreement on their size shows little, and it's their changes between members that test them. The runs have a frozen core, and on our test molecules r²SCAN's 2p shifts of Al, Si, P and S were on average 6 to 7% larger than all-electron PySCF's, by up to 0.6 eV, and some metals' were off by as large a share or more. A small shift whose initial- and final-state parts nearly cancel can be off by a larger one. A member with unlike atoms of an element gives the sort that its note names. Unless the quantity names an element, that atom can be of another element from one member to the next, as the one that binds comes first. Outside metals each face has its own zero, its vacuum level, so a change of binding energy between faces includes that of their potentials, and spectra wouldn't show it as it stands. Members can differ in their site and coverage, and their own records have the known errors."], "members": [{"member": "SiMe3Cl", "note": "2p3/2 of surface Mg bonded to 5 O, and to Cl of the species; its sort is unchecked against measurements", "r²SCAN": 0.61, "HSE06": 0.66, "PBEsol": 0.6}, {"member": "SiCl4", "note": "2p3/2 of surface Mg bonded to 5 O, and to Cl of the species; its sort is unchecked against measurements", "r²SCAN": 0.88, "HSE06": 0.91, "PBEsol": 0.85}], "agreement": {"margin": 0.1, "all methods": {"on_each_member's_sign": {"agree": 2, "disagree": 0}, "on_each_pair's_order": {"agree": 1, "disagree": 0}}, "HSE06 against r²SCAN": {"on_each_member's_sign": {"agree": 2, "disagree": 0}, "on_each_pair's_order": {"agree": 1, "disagree": 0}, "mean_difference": 0.04, "mean_absolute_difference_as_percent_of_the_mean_size": 5.4, "mean_absolute_difference_in_changes_between_members_as_percent_of_their_mean_size": 7.4}, "PBEsol against r²SCAN": {"on_each_member's_sign": {"agree": 2, "disagree": 0}, "on_each_pair's_order": {"agree": 1, "disagree": 0}, "mean_difference": -0.02, "mean_absolute_difference_as_percent_of_the_mean_size": 2.7, "mean_absolute_difference_in_changes_between_members_as_percent_of_their_mean_size": 7.4}}}]}